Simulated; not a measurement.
{"formula": "Rh3S4", "space_group": "Fd-3m", "property": "band gap", "method": {"name": "HSE06, without phonons or spin–orbit coupling", "program": "dft", "known_error": "We have no test on such magnets, and in our tests on 44 magnetic insulators of 3d metals HSE06 missed the measured gap by 0.7 eV on average."}, "notes": ["In our tests on eight semiconductors of Ru or Ir, HSE06's gaps were 0.3 eV wider than measured on average, and r²SCAN's were the nearer in six.", "An atomic sphere holds only a third to three quarters of a 4d or 5d ion's spin."], "caution": "Some of these results are doubtful; see the notes after them.", "values": {"band_gap_eV": 0.56, "gap_type": "indirect", "valence_top_at": "W", "conduction_bottom_at": "X", "least_direct_gap_eV": 0.6, "least_direct_gap_at": "W", "sizes_of_the_largest_moments_within_atomic_spheres_μB": {"Rh": 1.02}}, "structure": {"origin_choice": 2, "cell": {"a": 9.808}, "sites": [["Rh", "8a", 0.125, 0.125, 0.125], ["Rh", "16d", 0.5, 0.5, 0.5], ["S", "32e", 0.2583, 0.2583, 0.2583]], "relaxed_in": "r²SCAN", "starting_structure": "a guess, made by putting other elements into another crystal's structure, and relaxing or resizing it with learned potentials"}, "ground_state": {"method": "r²SCAN", "program": "dft", "energy_above_hull_meV_per_atom": 72, "band_gap_eV": 0.0, "magnetic_order": "antiferromagnetic", "kind_of_order_is_decided_in_this_method": false}, "notes_on_the_results": {"notes": ["HSE06 can hold up moments and open a false gap in a compound of a 4d or 5d metal that is really a metal, as many ruthenates and molybdates are.", "The structure was relaxed as a metal's, since r²SCAN leaves it no gap.", "The remaining notes are on the crystal's structure and ground state.", "The crystal lies 72 meV per atom above another structure of this formula, one from the Materials Project in space group C2/m.", "The magnetic order is undecided, since the lowest states are too close to rank with confidence. Only some starts reach its moments, and DFT often gives such a metal moments that the real one lacks, so this one's may not be real.", "Relaxing the crystal in its magnetic order failed or led to another order, so its structure is not its own minimum."]}, "run_times": {"this_property": ["HSE06 single point with band energies, 3 runs (14 atoms, 4×4×4 k-mesh, spin-polarised): from 79 s (bands at 3 k-points) to 1.9 min (bands at 4 k-points) on 16 vCPUs (Intel Xeon), summing to 5.0 min.", "PBEsol+U single point, 4 runs (14 atoms, 16 k-points, spin-polarised): 5 to 11 s each on 4 vCPUs (Intel Xeon), summing to 32 s.", "PBEsol+U search for the lowest filling of the orbitals (14 atoms, 16 k-points, spin-polarised, light settings): 7 s on 4 vCPUs (Intel Xeon).", "Together these used 83 vCPU-minutes."]}}